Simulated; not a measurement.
{"fragment": "cyclo[CCCCHCH(O)CH]", "formula": "C6H3O", "face": "Mo(110)", "about": "Part of a network of reactions for the thermal atomic layer deposition of Mo on itself. The slab was cut from the crystal at rev-vdW-DF2's lattice (a = 3.149 Å), and is 6.7 Å thick, with its lowest 50% of atoms held. In rev-vdW-DF2's tests of this slab with Cl, CO and an adatom, a finer k-mesh than the energies' moved an energy of adsorption by up to 0.03 eV (1.5%), a wider cell (where the site was the same) by 0.02 eV (0.8%), and more held layers by 0.02 eV (0.9%), where the percentages are of those energies' mean size. ", "method": "Plane-wave PAW DFT. rev-vdW-DF2 made the structures and vibrations, from starts that learned potentials proposed, and r²SCAN+rVV10, optB88-vdW and RPBE are single points on those structures. optB88-vdW is close kin to rev-vdW-DF2, so their agreement shows little, and RPBE has no dispersion, so it binds large fragments too weakly. A star marks what is adsorbed. Each fragment is alone in its cell on a clean face, where a film that grows is crowded and rough. Energies are electronic, with no zero-point energy unless they say so. The slab is Mo64, with its lowest 32 atoms held, in a cell of 1.12 nm² by 22.5 Å, with a dipole correction. Its k-mesh is 2×2 shifted for structures and 3×3 for energies, which are extrapolated from a Gaussian smearing of 0.2 eV. Each energy had a search for lower electronic states. rev-vdW-DF2's also tested for a magnet, and the other methods have spin only where it found one. Free molecules and solids were relaxed in rev-vdW-DF2 too, in cells and meshes of their own, and each method has one cutoff for them and the slab. Atoms count as bonded within 1.22 times the sum of their covalent radii plus 0.1 Å, and hollows of different stacking aren't told apart. Wavenumbers are with the slab held still, so by the reduced mass the stretch of a bond to one of its atoms is too low, by up to about half where that atom is much the lighter.", "search": "The learned potential PET-MAD relaxed 112 starts, which were made by docking it at random sites. It then tried 96 changes to the lowest. Another learned potential relaxed 144 more starts. DFT relaxed 4 of the proposed structures.", "known_errors": ["Against 9 binding energies of H, O and small molecules on Ru, Rh and Ir, derived from measurements, the mean absolute error was 0.33 eV (29% of the mean size) in rev-vdW-DF2, 0.49 (43%) in r²SCAN+rVV10, 0.33 (29%) in optB88-vdW and 0.29 (25%) in RPBE. In rev-vdW-DF2, all of them were too strong. RPBE's error is mostly that of NH₃ and two alkanes, which it binds too weakly or not at all. In rev-vdW-DF2, 7 differences between them of over 0.2 eV (0.61 on average) were 25% off, and 100% had the right sign. So rev-vdW-DF2 missed our pass mark (0.2 eV and 25%, with differences under 50% off and 85% right in sign). Trends between faces are barely tested. No measured case had a halogen, a precursor or a large ligand, or was on Mo or a compound.", "A random 75 early fragments were searched again, about three times as hard and from another seed. In rev-vdW-DF2 that found a state over 0.1 eV lower (3% of a mean formation energy) in 6 of them, by at most 0.8 eV. The larger ones among them had had about 50 to 65 starts on PET-MAD, where later ones have 112."], "first_starts_that_became_something_else_on_PET-MAD": {"cyclo[CCCCHCHCH]* + O*": 29, "cyclo[C(O)CHCCCCH]* + H*": 26, "[C]1[C][CH][CH]2[O][CH]2[C]1*": 3, "[O][CH]1[CH]2[C][C][C][CH]12*": 1, "others": 3}, "formation_energy_eV": {"reaction": "H2O(g) + 6 CH4(g) → cyclo[CCCCHCH(O)CH]* + 11.5 H2(g)", "rev-vdW-DF2": 5.74, "r²SCAN+rVV10": 6.51, "optB88-vdW": 5.88, "RPBE": 8.28, "range": "2.54 eV, 38% of their mean size (0.77 eV without RPBE)", "signs": "agree"}, "in_rev-vdW-DF2": {"bonded": "O to 2 Mo; C to 1 Mo (×2); C to 3 Mo (×3)", "bonds_to_the_slab_Å": {"O1–Mo(s)": [2.12, 2.18], "C4–Mo(s)": [2.31], "C6–Mo(s)": [2.19, 2.26, 2.3], "C7–Mo(s)": [2.15, 2.19, 2.24], "C8–Mo(s)": [2.21, 2.3, 2.42], "C9–Mo(s)": [2.35]}, "own_bonds_Å": {"O1–C2": 1.49, "C2–C4": 1.52, "C4–C6": 1.45, "C6–C7": 1.45, "C7–C8": 1.45, "C2–C9": 1.53, "C8–C9": 1.44}, "bader_charge_e": -2.54, "bader_charges_e": {"O1": -1.04, "C2": 0.41, "C4": -0.2, "C6": -0.56, "C7": -0.57, "C8": -0.46, "C9": -0.23}, "work_function_eV": {"clean": 4.84, "with_it": 4.48}, "d_band_centre_of_the_bonded_atoms_when_clean_eV": -0.21, "largest_move_of_a_slab_atom_Å": 0.19, "wavenumbers_cm-1": "168 176 243 294 339 371 381 460 464 500 541 581 611 704 761 800 806 853 880 962 1060 1165 1172 1211 1222 1285 1301 2917 2964 2974", "poses_and_their_eV_above_it_on_the_structures_mesh": [["O to 2 Mo; C to 1 Mo (×2); C to 3 Mo (×3)", 0.0], ["O to 2 Mo; C to 1 Mo; C to 2 Mo (×2); C to 3 Mo (×3)", 0.31]], "structure_Å": "O1 0.00 0.00 1.73; C2 -0.13 -1.29 2.47; H3 -0.12 -0.99 3.54; C4 1.01 -2.26 2.16; H5 1.81 -2.29 2.91; C6 0.61 -3.49 1.50; C7 -0.74 -4.02 1.41; C8 -1.87 -3.13 1.62; C9 -1.50 -1.79 2.02; H10 -2.31 -1.11 2.31; Mo(s) -1.44 0.16 0.10; Mo(s) 1.35 0.03 0.09; Mo(s) 2.12 -2.48 0.16; Mo(s) 0.50 -5.15 0.08; Mo(s) -0.67 -2.42 -0.09; Mo(s) -2.31 -4.97 0.12; Mo(s) -3.41 -2.48 0.05"}, "doubts": ["Some of these results are doubtful; see the notes after them."], "notes_on_the_results": {"doubts": ["In DFT 2 of its 4 starts didn't stay whole, and the lowest of those became cyclo[CCCCHCHCH]* + O*, so this minimum may be a high and short-lived one, whose energy is no guide to how strongly the face binds it."]}, "run_times": ["a search for a fragment's poses with the learned potential PET-MAD (74 atoms): 418 s on 16 vCPUs (AMD EPYC).", "relaxations with a learned potential, and not DFT (74 atoms): 24 s on one shared H100.", "rev-vdW-DF2 relaxation of a slab, 5 runs (64 to 74 atoms): 29 to 400 s each on 16 vCPUs (AMD EPYC).", "rev-vdW-DF2 single point on a slab, with a search for lower electronic states, 3 runs (64 to 74 atoms): 19 to 403 s each on 16 vCPUs (AMD EPYC).", "r²SCAN+rVV10 single point on a slab, with a search for lower electronic states, 2 runs (64 to 74 atoms): 123 to 196 s each on 16 vCPUs (AMD EPYC).", "optB88-vdW single point on a slab, with a search for lower electronic states, 2 runs (64 to 74 atoms): 37 to 77 s each on 16 vCPUs (AMD EPYC).", "RPBE single point on a slab, with a search for lower electronic states, 2 runs (64 to 74 atoms): 32 to 58 s each on 16 vCPUs (AMD EPYC).", "rev-vdW-DF2 force constants of an adsorbate by finite differences in the DFT code, 2 runs (74 atoms): 583 to 633 s each on 16 vCPUs (AMD EPYC)."]}